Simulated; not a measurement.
{"formula": "SrCuScTeS2", "space_group": "Cmcm", "property": "band gap", "method": {"name": "HSE06, without phonons or spin–orbit coupling, but for the values that name the coupling", "program": "dft", "known_error": "In our tests on 80 compounds of Cu or Ag, HSE06 missed the measured gap by 0.35 eV on average, and was usually too narrow."}, "notes": ["The change that spin–orbit coupling makes to the gap is from HSE06 made self-consistent with it.", "Coordinates of k are in the reciprocal axes of the conventional cell."], "structure": {"cell": {"a": 3.921, "b": 13.939, "c": 10.528}, "sites": [["Sr", "4c", 0, 0.2112, 0.25], ["Cu", "4c", 0, 0.5208, 0.25], ["Sc", "4a", 0, 0, 0], ["Te", "4c", 0, 0.9012, 0.25], ["S", "8f", 0, 0.3853, 0.5715]], "relaxed_in": "r²SCAN", "starting_structure": "a calculated one from the Open Quantum Materials Database"}, "values": {"band_gap_eV": 1.0, "gap_type": "indirect, but nearly direct", "valence_top_at": "Γ", "conduction_bottom_at": "zone-boundary point k = (0, 1, 0)", "least_direct_gap_eV": 1.03, "least_direct_gap_at": "zone-boundary point k = (0, 1, 0)", "band_gap_with_spin_orbit_eV": 0.95, "least_direct_gap_with_spin_orbit_eV": 0.96}, "ground_state": {"method": "r²SCAN", "program": "dft", "energy_above_hull_meV_per_atom": 94, "band_gap_eV": 0.51, "band_gap_with_spin_orbit_eV": 0.46, "magnetic_order": "none"}, "run_times": {"this_property": ["HSE06 single point with band energies (12 atoms, 81 k-points, bands at 4 k-points): 41 s on 16 vCPUs (AMD EPYC).", "HSE06 single point, 2 runs (12 atoms): 12 s (20 k-points) and 26 s (81 k-points) on 16 vCPUs (AMD EPYC).", "HSE06+SOC single point (12 atoms, 20 k-points): 2.2 min on 16 vCPUs (AMD EPYC).", "Together these used 57 vCPU-minutes."]}}